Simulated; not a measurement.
{"material": "Os(0001) on W₂C(101) (ζ-Fe₂N structure)", "family": "metal films on conducting carbides and nitrides", "design": {"metal": "Os(0001)", "substrate": "W2C(101)"}, "interface": "Os(0001) on W₂C(101) (ζ-Fe₂N structure)", "metal_structure": "hcp", "model": "A clean film on a clean face, at 0 K. It is strained to a common cell with at least six of its atoms to a layer, and never to a smaller one or a multiple of that, even where the two lattices match, so it usually meets the face at many different sites. The work of adhesion is the work to part them, or twice the metal's surface energy if that is less. The contact angle follows from it by the Young–Dupré equation.", "method": "r²SCAN+rVV10 with PAW at 450 eV, in the DFT code. The learned potential PET-MAD searched for the face's reconstruction and the film's placing, and DFT relaxed the lowest that it found, with the ceramic's lower half held and the film's outer layers rigid. There is no dipole correction. Each material's crystal and surface energy, and an insulator's band edges, were calculated once beforehand, and aren't among this design's timed runs.", "check_against_measurements": {"summary": "The work of adhesion was compared with published wetting, mostly read at second hand (Samsonov 1980, Xiao 1996, Nicholas 1998, Frage 2002, and others). Nearly all is of liquid drops, whose works were divided by 0.78, the median ratio of the liquids' measured tensions to the calculated surface energies. Only six pairs on these crystals were scored, too few for a verdict. Changes between Ag, Cu, Co and Ni on TiN were 0.89 J/m² off, against 1.68 for predicting none. The one change of substrate was 2.7 J/m² off, against a single doubtful angle for Co on ZrN, so the least change is supported only for a change of metal. On TiN and TiC, Ag, Cu, Co and Sn came out 0.5 to 1.2 J/m² too high. Pairs that reacted in the laboratory or were disputed were left out, though some are allowed here, such as Co on TiC. The angle was not scored, and the height is unchecked. Those six are all on the rock salt structure. Two that were found later, Cu on Mo₂C and Ag on Ti₂SnC, were missed by 0.1 and 0.2 J/m². The second was calculated to wet fully, so its value is just twice silver's surface energy. The other structures are unchecked, as are films of Sb, Bi and compounds.", "properties": {"work of adhesion": {"bar": "missed, with an error in a change of 1.30 J/m² where at most 0.45 was allowed, on 4 independent changes where 8 were needed", "least_change_taken_as_resolved": "1.5 J/m²"}}}, "known_limit": "The work to part is the strained film's, while the metal's surface energy is the unstrained one. The contact angle, the cap on the work of adhesion and any interface energy therefore mix the two, and may be biased where the strain changes the film's area by over 5%, as it does in this cell. The size of that bias wasn't calculated.", "work_of_adhesion_J_per_m2": 4.68, "work_to_part_J_per_m2": 4.68, "work_to_part_before_sides_relax_J_per_m2": 5.68, "work_to_part_by_PET_MAD_J_per_m2": 4.02, "given_back_as_sides_relax_J_per_m2": {"film": 0.32, "ceramic": 0.67}, "contact_angle_degrees": 73, "metal_surface_energy_J_per_m2": 3.64, "ceramic_surface_energy_mean_of_both_faces_J_per_m2": 3.32, "first_layer_above_highest_ceramic_atom_angstrom": 2.07, "first_layer_to_nearest_ceramic_atom": {"Os–W": {"least_angstrom": 2.5, "mean_angstrom": 2.67, "film_atoms": 14, "film_atoms_near_the_least": 12, "near_means_within_angstrom": 0.35}, "Os–C": {"least_angstrom": 2.12, "mean_angstrom": 2.88, "film_atoms": 14, "film_atoms_near_the_least": 4, "near_means_within_angstrom": 0.35}}, "in_the_top_angstrom_of_a_cell_of_the_bare_face": "2 C and 4 W", "area_angstrom2": 85.1, "film_principal_strains": [-0.0292, -0.0306], "angle_as_laid_between_film_shortest_in_plane_bond_and_face_shortest_repeat_degrees": 10.9, "k_mesh": [4, 2, 1], "crystals": ["W₂C is indexed in Pbcn, with a = 4.710 Å, b = 6.064 Å, c = 5.195 Å, as DFT relaxed it. It started from the Materials Project's entry mp-2034, which PET-MAD relaxed first."], "structure_relaxed_by_PET_MAD": {"cell_angstrom": [[-7.013, 0.0, 0.0], [0.0, -12.129, 0.0], [0.0, 0.0, 28.785]], "elements": ["W", "W", "W", "W", "C", "C", "C", "C", "W", "W", "W", "W", "W", "W", "W", "W", "C", "C", "C", "C", "W", "W", "W", "W", "W", "W", "W", "W", "C", "C", "C", "C", "W", "W", "W", "W", "W", "W", "W", "W", "C", "C", "C", "C", "W", "W", "W", "W", "W", "W", "W", "W", "C", "C", "C", "C", "W", "W", "W", "W", "W", "W", "W", "W", "C", "C", "C", "C", "W", "W", "W", "W", "Os", "Os", "Os", "Os", "Os", "Os", "Os", "Os", "Os", "Os", "Os", "Os", "Os", "Os", "Os", "Os", "Os", "Os", "Os", "Os", "Os", "Os", "Os", "Os", "Os", "Os", "Os", "Os", "Os", "Os", "Os", "Os", "Os", "Os", "Os", "Os", "Os", "Os", "Os", "Os", "Os", "Os", "Os", "Os", "Os", "Os", "Os", "Os", "Os", "Os", "Os", "Os", "Os", "Os", "Os", "Os"], "positions_angstrom": [[-6.372, -3.797, 5.741], [-6.372, -9.861, 5.741], [-6.339, -0.765, 5.764], [-6.339, -6.83, 5.764], [-1.356, -0.767, 5.712], [-1.356, -6.831, 5.712], [-4.879, -2.286, 5.5], [-4.879, -8.351, 5.5], [-3.344, -0.906, 6.175], [-3.344, -6.97, 6.175], [-3.362, -3.673, 6.168], [-3.362, -9.738, 6.168], [-1.201, -2.298, 7.194], [-1.201, -8.362, 7.194], [-1.197, -5.322, 7.227], [-1.197, -11.386, 7.227], [-3.292, -5.315, 7.456], [-3.292, -11.38, 7.456], [-1.377, -3.821, 5.686], [-1.377, -9.886, 5.686], [-5.376, -5.303, 7.699], [-5.376, -11.367, 7.699], [-5.358, -2.315, 7.8], [-5.358, -8.379, 7.8], [-3.115, -3.803, 8.934], [-3.115, -9.867, 8.934], [-3.112, -0.756, 8.939], [-3.112, -6.82, 8.939], [-1.658, -2.296, 9.224], [-1.658, -8.361, 9.224], [-5.175, -0.734, 9.216], [-5.175, -6.798, 9.216], [-0.227, -0.745, 9.477], [-0.227, -6.809, 9.477], [-0.185, -3.777, 9.523], [-0.185, -9.842, 9.523], [-5.06, -2.321, 10.634], [-5.031, -8.388, 10.615], [-5.006, -5.342, 10.731], [-4.984, -11.407, 10.738], [-0.098, -5.33, 10.966], [-0.078, -11.385, 10.959], [-3.594, -3.778, 11.027], [-3.573, -9.849, 11.028], [-2.191, -5.329, 11.267], [-2.166, -11.389, 11.258], [-2.113, -2.279, 11.302], [-2.097, -8.353, 11.301], [-7.056, -3.77, 12.383], [-6.962, -9.819, 12.376], [-6.984, -0.74, 12.458], [-6.965, -6.813, 12.477], [-2.02, -0.749, 12.825], [-2.021, -6.854, 12.8], [-5.545, -2.292, 12.651], [-5.483, -8.356, 12.618], [-4.106, -0.744, 12.908], [-4.111, -6.78, 12.911], [-4.028, -3.723, 13.095], [-3.957, -9.846, 13.115], [-1.979, -2.308, 14.304], [-1.824, -8.385, 14.296], [-1.991, -5.377, 14.28], [-1.842, -11.241, 14.207], [-0.576, -3.802, 14.567], [-0.333, -9.804, 14.612], [-3.993, -5.334, 14.495], [-3.9, -11.45, 14.53], [-6.002, -5.244, 14.516], [-5.95, -11.428, 14.532], [-6.105, -2.272, 14.644], [-5.81, -8.375, 14.636], [-8.013, -13.915, 16.765], [-5.524, -13.063, 16.791], [-10.064, -12.242, 16.273], [-8.479, -16.512, 16.698], [-5.996, -15.728, 16.835], [-10.547, -14.784, 16.678], [-9.042, -19.17, 16.659], [-6.52, -18.346, 16.781], [-11.017, -17.408, 16.614], [-9.547, -21.776, 16.788], [-7.113, -20.903, 16.793], [-4.481, -20.002, 16.769], [-7.583, -23.48, 16.72], [-5.023, -22.588, 16.8], [-9.045, -15.101, 18.864], [-6.526, -14.241, 18.947], [-11.021, -13.375, 18.908], [-9.532, -17.699, 18.882], [-7.045, -16.86, 18.936], [-4.506, -15.984, 18.907], [-10.029, -20.306, 18.952], [-7.557, -19.452, 18.928], [-5.012, -18.561, 18.896], [-10.544, -22.93, 18.947], [-8.056, -22.063, 18.938], [-5.537, -21.158, 18.915], [-8.548, -12.51, 18.923], [-6.034, -23.762, 18.935], [-8.036, -13.958, 21.129], [-5.532, -13.092, 21.129], [-10.04, -12.225, 21.129], [-8.537, -16.557, 21.129], [-6.033, -15.691, 21.129], [-10.541, -14.824, 21.129], [-9.038, -19.156, 21.129], [-6.534, -18.29, 21.129], [-11.042, -17.423, 21.129], [-9.539, -21.755, 21.129], [-7.035, -20.889, 21.129], [-4.53, -20.022, 21.129], [-7.536, -23.488, 21.129], [-5.031, -22.621, 21.129], [-9.038, -15.113, 23.285], [-6.534, -14.247, 23.285], [-11.042, -13.38, 23.285], [-9.539, -17.712, 23.285], [-7.035, -16.846, 23.285], [-4.53, -15.979, 23.285], [-10.04, -20.311, 23.285], [-7.536, -19.445, 23.285], [-5.031, -18.578, 23.285], [-10.541, -22.91, 23.285], [-8.036, -22.044, 23.285], [-5.532, -21.178, 23.285], [-8.537, -12.514, 23.285], [-6.033, -23.776, 23.285]]}, "structure_relaxed_by_DFT": {"cell_angstrom": [[-7.013, 0.0, 0.0], [0.0, -12.129, 0.0], [0.0, 0.0, 28.785]], "elements": ["W", "W", "W", "W", "C", "C", "C", "C", "W", "W", "W", "W", "W", "W", "W", "W", "C", "C", "C", "C", "W", "W", "W", "W", "W", "W", "W", "W", "C", "C", "C", "C", "W", "W", "W", "W", "W", "W", "W", "W", "C", "C", "C", "C", "W", "W", "W", "W", "W", "W", "W", "W", "C", "C", "C", "C", "W", "W", "W", "W", "W", "W", "W", "W", "C", "C", "C", "C", "W", "W", "W", "W", "Os", "Os", "Os", "Os", "Os", "Os", "Os", "Os", "Os", "Os", "Os", "Os", "Os", "Os", "Os", "Os", "Os", "Os", "Os", "Os", "Os", "Os", "Os", "Os", "Os", "Os", "Os", "Os", "Os", "Os", "Os", "Os", "Os", "Os", "Os", "Os", "Os", "Os", "Os", "Os", "Os", "Os", "Os", "Os", "Os", "Os", "Os", "Os", "Os", "Os", "Os", "Os", "Os", "Os", "Os", "Os"], "positions_angstrom": [[-6.372, -3.797, 5.741], [-6.372, -9.861, 5.741], [-6.339, -0.765, 5.764], [-6.339, -6.83, 5.764], [-1.356, -0.767, 5.712], [-1.356, -6.831, 5.712], [-4.879, -2.286, 5.5], [-4.879, -8.351, 5.5], [-3.344, -0.906, 6.175], [-3.344, -6.97, 6.175], [-3.362, -3.673, 6.168], [-3.362, -9.738, 6.168], [-1.201, -2.298, 7.194], [-1.201, -8.362, 7.194], [-1.197, -5.322, 7.227], [-1.197, -11.386, 7.227], [-3.292, -5.315, 7.456], [-3.292, -11.38, 7.456], [-1.377, -3.821, 5.686], [-1.377, -9.886, 5.686], [-5.376, -5.303, 7.699], [-5.376, -11.367, 7.699], [-5.358, -2.315, 7.8], [-5.358, -8.379, 7.8], [-3.115, -3.803, 8.934], [-3.115, -9.867, 8.934], [-3.112, -0.756, 8.939], [-3.112, -6.82, 8.939], [-1.658, -2.296, 9.224], [-1.658, -8.361, 9.224], [-5.175, -0.734, 9.216], [-5.175, -6.798, 9.216], [-0.227, -0.745, 9.477], [-0.227, -6.809, 9.477], [-0.185, -3.777, 9.523], [-0.185, -9.842, 9.523], [-5.044, -2.327, 10.626], [-5.024, -8.398, 10.601], [-5.006, -5.335, 10.732], [-4.993, -11.408, 10.735], [-0.09, -5.332, 10.952], [-0.074, -11.384, 10.947], [-3.584, -3.778, 11.034], [-3.571, -9.858, 11.039], [-2.185, -5.316, 11.277], [-2.165, -11.385, 11.261], [-2.107, -2.272, 11.281], [-2.103, -8.361, 11.297], [-7.065, -3.74, 12.34], [-6.982, -9.806, 12.35], [-6.976, -0.73, 12.447], [-6.978, -6.804, 12.461], [-2.0, -0.734, 12.803], [-2.034, -6.859, 12.78], [-5.542, -2.281, 12.61], [-5.506, -8.353, 12.585], [-4.082, -0.713, 12.868], [-4.116, -6.766, 12.873], [-4.012, -3.684, 13.085], [-3.98, -9.823, 13.1], [-1.926, -2.301, 14.282], [-1.815, -8.391, 14.285], [-1.972, -5.364, 14.261], [-1.839, -11.256, 14.226], [-0.537, -3.805, 14.511], [-0.304, -9.803, 14.597], [-3.979, -5.349, 14.451], [-3.889, -11.485, 14.546], [-5.987, -5.253, 14.494], [-5.929, -11.446, 14.494], [-6.049, -2.296, 14.62], [-5.835, -8.335, 14.605], [-8.007, -13.946, 16.734], [-5.516, -13.082, 16.754], [-10.029, -12.243, 16.328], [-8.463, -16.537, 16.676], [-5.974, -15.727, 16.818], [-10.532, -14.785, 16.634], [-9.029, -19.177, 16.614], [-6.486, -18.366, 16.74], [-10.998, -17.432, 16.582], [-9.529, -21.766, 16.751], [-7.084, -20.903, 16.776], [-4.47, -20.029, 16.747], [-7.556, -23.483, 16.696], [-5.0, -22.605, 16.762], [-9.022, -15.11, 18.853], [-6.514, -14.244, 18.923], [-11.003, -13.392, 18.895], [-9.506, -17.71, 18.876], [-7.024, -16.865, 18.924], [-4.485, -15.988, 18.876], [-10.012, -20.31, 18.928], [-7.529, -19.456, 18.915], [-4.996, -18.578, 18.874], [-10.526, -22.929, 18.92], [-8.035, -22.076, 18.92], [-5.507, -21.181, 18.892], [-8.522, -12.523, 18.889], [-6.006, -23.77, 18.914], [-8.015, -13.963, 21.068], [-5.51, -13.097, 21.068], [-10.019, -12.23, 21.068], [-8.516, -16.562, 21.068], [-6.011, -15.696, 21.068], [-10.52, -14.829, 21.068], [-9.017, -19.161, 21.068], [-6.512, -18.295, 21.068], [-11.02, -17.428, 21.068], [-9.518, -21.76, 21.068], [-7.013, -20.894, 21.068], [-4.509, -20.027, 21.068], [-7.514, -23.493, 21.068], [-5.01, -22.626, 21.068], [-9.017, -15.118, 23.223], [-6.512, -14.252, 23.223], [-11.02, -13.385, 23.223], [-9.518, -17.717, 23.223], [-7.013, -16.851, 23.223], [-4.509, -15.984, 23.223], [-10.019, -20.316, 23.223], [-7.514, -19.45, 23.223], [-5.01, -18.583, 23.223], [-10.52, -22.915, 23.223], [-8.015, -22.049, 23.223], [-5.51, -21.182, 23.223], [-8.516, -12.519, 23.223], [-6.011, -23.782, 23.223]]}, "run_times": ["search of a film's placings with PET-MAD (128 atoms): 94 s on 16 vCPUs (AMD EPYC).", "r²SCAN+rVV10 relaxation of a slab, 5 runs (56 to 128 atoms): 55 to 767 s each on 16 vCPUs (AMD EPYC, Intel Xeon)."]}